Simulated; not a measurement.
{"material": "amorphous SiO₂/largely crystalline HfO₂ with an oxide layer of 50% Al and 50% Mg, at 3.6×10¹⁴ cations/cm²", "family": "thinner and thicker dipole layers between amorphous silica and largely crystalline hafnia", "design": {"dopant": "Mg", "codopant": "Al", "share": 50, "cations": 4}, "added_cations_1e14_per_cm2": {"Al": 1.81, "Mg": 1.81}, "method": "Learned potentials made this structure. NEP89 quenched the two films, and PET-MAD relaxed them, and then, with every mass set to 25 u, melted the middle of the stack at 5000 K, held it at 3200 K for 4.5 ps, cooled it to 1400 K in 9 ps and then to 100 K, and relaxed it. r²SCAN at 500 eV (PAW, Γ point, dipole correction) then relaxed it for up to 12 steps, towards 0.12 eV/Å. Atoms tagged 0 stayed where the potentials put them, and those tagged 2 moved as one body. The undoped stacks' and crystalline oxides' values were calculated beforehand in the DFT code, with the same PAW files. A threshold shift is the vacuum step of a blank, which is the same stack with a layer of HfO₂, less this stack's. The blank's layer has as many cations as this one. What HSE06 adds to the blank is taken from a blank with eight. No cell was tested for whether bonds still join the silica to the hafnia.", "check_against_measurements": "At this dose the method failed its check. With La, Al and Y, mean shifts from the blank were 0.165 V off, where predicting no shift gives 0.166, though the three came out in the measured order. From the stack with no layer, which wasn't the check's zero, they were 0.05 V off. The measured values were interpolated or scaled from other doses, and the other elements and quantities are unchecked at this one. Measured with Al alone, in other stacks: +40 mV for each 10¹⁴/cm² (Suarez-Segovia et al., IEEE Electron Device Letters), and +0.12 V for 0.56 nm of its oxide (Zheng et al., IEEE Transactions on Electron Devices, 2022). Measured with Mg alone, in other stacks: −0.2 V (Ritzenthaler et al., ICICDT 2015) and −0.5 V (Sato et al., VLSI Symposium 2008), both at unknown doses.", "limits": "There is no silicon channel, gate metal or fixed charge, and the layer was put at the interface by hand. The potentials have no explicit long-range electrostatics. PET-MAD's energies favour large dipoles more than r²SCAN's do, so it probably exaggerates differences between layers. The slab's free faces can set its gap. The melt's height is fixed by an assumed volume for each oxide, which the added thickness mostly repeats.", "note": "This is one small glass. Its step scatters from glass to glass by 0.6 to 1.2 V, depending on the layer, so only the mean of many is a prediction. A state's shares are as the DFT code divides it among the atoms, and another division would give other shares.", "zero_of_the_shifts": "The blank only adds HfO₂ to HfO₂, which should shift nothing, yet its vacuum step lies 0.21 ± 0.05 V from that of the stack with no layer, for an unknown cause. So the zero of these shifts is unsure by about that much, and those from the blank were mostly more negative than the measured ones. This layer's mean shift is negative from the blank and positive from the stack with no layer, so the calculation doesn't show which way it moves a threshold.", "threshold_shift_of_all_cells_V": {"mean": -0.054, "standard_error": 0.075, "cells": 126, "mean_from_the_stack_with_no_layer": 0.156}, "r2SCAN": {"vacuum_step_hafnia_less_silica_eV": -1.666, "slab_gap_eV": 4.308, "highest_filled_state_shares": {"O": 0.95, "Si": 0.01, "Hf": 0.03, "Al": 0.01, "Mg": 0.0}, "lowest_empty_state_shares": {"O": 0.4, "Si": 0.0, "Hf": 0.6, "Al": 0.0, "Mg": 0.0}, "threshold_shift_V": 0.134, "largest_force_left_eV_per_angstrom": 0.026, "dopants": {"Al": {"effective_coordination_number": 3.9, "oxygen_bond_angstrom": 1.782, "share_of_its_oxygens_on_Si": 0.43, "share_of_its_oxygens_on_Hf": 0.57}, "Mg": {"effective_coordination_number": 4.87, "oxygen_bond_angstrom": 2.044, "share_of_its_oxygens_on_Si": 0.4, "share_of_its_oxygens_on_Hf": 0.9}}, "Si_O_Si_bridges": 42, "oxygens_on_one_Si": 12, "O_O_bonds": 0}, "structure_from_the_learned_potentials": {"cell_angstrom": [10.5, 10.5, 27.0], "elements": "O O O O O O Si O Si Si Si O O O O O Si Si Si O O O O O O Si Si Si O O O Si O O O O Si O O O O Si O O O O Si Si O O Si Si O O Si O O O O O Si Si Si Si O O O Si O O O Si O O Hf O O Hf Hf Hf O O O Hf O O O O Hf O O O Hf O O Hf O O O O Hf O Hf O O Hf O O O O O O Hf Hf Hf O Hf Hf O O O Hf Hf O Hf O O O Hf O Hf O O O O O O O O Hf Hf O O Hf O O Al Mg Al O Mg O O", "tags": "010001100100101110101101100111011110100001101111011100001100000110101010222211121121122122122121222111221222211122111111122211121211212121222211111111111", "positions_angstrom": [[2.609, 7.785, 8.167], [7.512, 4.65, 10.869], [5.663, 5.964, 8.384], [4.306, 8.141, 6.218], [8.296, 1.01, 6.055], [5.357, 7.915, 10.739], [9.628, 0.414, 12.451], [8.242, 5.737, 7.378], [5.286, 4.387, 8.317], [9.056, 4.305, 11.305], [10.488, 8.053, 6.332], [6.395, 3.799, 7.308], [3.419, 5.491, 14.424], [2.153, 3.563, 5.598], [5.222, 3.982, 9.903], [1.331, 9.776, 9.242], [1.94, 5.216, 13.71], [8.825, 5.439, 5.892], [1.284, 8.186, 8.974], [3.838, 4.085, 7.655], [5.683, 3.292, 12.42], [0.62, 5.933, 14.347], [0.274, 1.742, 5.888], [4.843, 9.614, 15.847], [9.469, 9.509, 13.367], [6.728, 1.001, 6.385], [0.624, 3.317, 6.133], [8.774, 9.214, 14.773], [7.752, 7.097, 9.611], [10.161, 0.223, 10.916], [6.477, 1.127, 8.013], [5.924, 0.125, 9.179], [1.674, 3.63, 13.637], [7.143, 9.655, 9.756], [5.125, 7.948, 13.586], [6.797, 8.0, 7.402], [0.605, 3.432, 9.282], [1.538, 8.068, 5.814], [9.853, 0.628, 8.083], [2.889, 5.972, 6.143], [6.051, 10.086, 5.961], [1.063, 5.846, 10.969], [1.152, 1.915, 9.506], [4.785, 4.361, 5.238], [5.504, 0.914, 10.53], [1.468, 4.637, 9.941], [5.981, 4.413, 11.266], [0.314, 0.517, 9.445], [9.567, 6.902, 5.594], [9.65, 3.441, 10.044], [5.734, 7.338, 12.22], [6.989, 8.232, 10.465], [9.976, 4.324, 5.563], [4.895, 9.647, 8.283], [7.15, 6.618, 8.196], [6.222, 2.207, 5.401], [9.016, 10.357, 16.002], [1.17, 7.316, 10.312], [7.487, 4.775, 5.129], [0.604, 3.731, 7.687], [3.409, 4.463, 6.121], [5.507, 8.925, 6.964], [6.265, 3.812, 5.687], [5.491, 9.322, 14.367], [7.107, 9.451, 14.723], [0.049, 7.833, 7.984], [8.928, 3.567, 12.71], [2.859, 7.511, 6.583], [2.1, 5.816, 12.195], [9.984, 9.557, 5.983], [8.075, 0.83, 12.169], [9.77, 0.587, 6.476], [8.827, 3.599, 19.857], [1.834, 8.85, 19.864], [7.077, 10.264, 20.342], [3.577, 1.204, 21.871], [10.484, 2.242, 17.885], [3.36, 0.697, 16.568], [1.709, 3.32, 17.771], [5.329, 2.351, 21.445], [1.801, 9.932, 16.331], [8.868, 5.302, 16.578], [3.583, 8.895, 21.822], [7.014, 0.899, 16.177], [1.8, 4.701, 16.37], [1.83, 6.128, 20.054], [7.08, 6.454, 21.866], [10.492, 7.488, 17.822], [7.079, 5.014, 20.341], [1.83, 3.6, 19.86], [9.63, 3.074, 15.418], [5.332, 3.597, 19.858], [3.578, 10.263, 20.345], [0.16, 4.776, 18.247], [8.829, 8.848, 19.86], [6.908, 5.782, 16.461], [0.081, 6.454, 21.868], [5.328, 0.876, 20.056], [7.08, 1.205, 21.867], [5.169, 1.67, 16.323], [3.53, 5.953, 16.534], [1.969, 7.236, 16.245], [8.828, 2.351, 21.442], [3.58, 3.646, 21.816], [5.13, 0.09, 13.447], [1.831, 7.599, 21.446], [1.83, 0.878, 20.056], [0.079, 1.206, 21.869], [3.581, 6.452, 21.867], [6.993, 10.034, 17.914], [7.205, 1.952, 14.448], [3.641, 4.69, 18.214], [0.079, 10.265, 20.345], [3.58, 5.014, 20.34], [8.89, 8.719, 17.706], [5.483, 5.717, 12.202], [5.234, 3.246, 17.758], [0.245, 6.08, 16.276], [3.641, 7.456, 18.053], [1.71, 1.943, 15.913], [9.086, 7.888, 15.63], [5.33, 7.6, 21.442], [1.829, 2.351, 21.444], [0.078, 8.896, 21.82], [5.352, 8.502, 17.698], [3.67, 10.004, 18.18], [6.916, 4.676, 18.171], [8.829, 0.875, 20.054], [1.819, 8.557, 17.766], [5.328, 8.848, 19.857], [6.246, 1.327, 12.375], [7.217, 7.481, 17.753], [5.33, 6.126, 20.052], [3.402, 2.168, 17.972], [7.077, 8.897, 21.817], [5.165, 4.476, 16.189], [7.079, 3.648, 21.818], [5.311, 7.042, 16.185], [0.076, 3.647, 21.815], [0.079, 5.015, 20.342], [8.83, 7.6, 21.445], [8.83, 6.127, 20.054], [0.017, 9.956, 18.262], [9.009, 3.584, 17.699], [7.146, 4.824, 14.632], [10.008, 5.614, 11.402], [8.248, 3.445, 14.304], [5.204, 4.599, 14.08], [0.646, 2.555, 14.493], [7.381, 2.325, 17.446], [0.249, 0.67, 16.718], [7.3, 7.89, 12.064], [0.047, 1.313, 13.404]]}, "structure_after_r2SCAN": {"cell_angstrom": [10.5, 10.5, 27.0], "elements": "O O O O O O Si O Si Si Si O O O O O Si Si Si O O O O O O Si Si Si O O O Si O O O O Si O O O O Si O O O O Si Si O O Si Si O O Si O O O O O Si Si Si Si O O O Si O O O Si O O Hf O O Hf Hf Hf O O O Hf O O O O Hf O O O Hf O O Hf O O O O Hf O Hf O O Hf O O O O O O Hf Hf Hf O Hf Hf O O O Hf Hf O Hf O O O Hf O Hf O O O O O O O O Hf Hf O O Hf O O Al Mg Al O Mg O O", "tags": "010001100100101110101101100111011110100001101111011100001100000110101010222211121121122122122121222111221222211122111111122211121211212121222211111111111", "positions_angstrom": [[2.609, 7.785, 8.167], [7.44, 4.666, 10.835], [5.663, 5.964, 8.384], [4.306, 8.141, 6.218], [8.296, 1.01, 6.055], [5.281, 7.86, 10.565], [9.5, 0.279, 12.342], [8.242, 5.737, 7.378], [5.286, 4.387, 8.317], [8.987, 4.295, 11.22], [10.488, 8.053, 6.332], [6.395, 3.799, 7.308], [3.268, 5.334, 14.263], [2.153, 3.563, 5.598], [5.186, 3.906, 9.858], [1.357, 9.799, 9.201], [1.8, 5.076, 13.542], [8.825, 5.439, 5.892], [1.284, 8.207, 8.96], [3.838, 4.085, 7.655], [5.623, 3.242, 12.351], [0.449, 5.75, 14.155], [0.274, 1.742, 5.888], [4.648, 9.469, 15.652], [9.31, 9.341, 13.183], [6.728, 1.001, 6.385], [0.624, 3.317, 6.133], [8.564, 9.028, 14.558], [7.757, 7.097, 9.606], [10.102, 0.139, 10.839], [6.477, 1.127, 8.013], [5.91, 0.121, 9.161], [1.53, 3.493, 13.398], [7.114, 9.645, 9.763], [4.829, 7.89, 13.368], [6.797, 8.0, 7.402], [0.558, 3.426, 9.267], [1.538, 8.068, 5.814], [9.853, 0.628, 8.083], [2.889, 5.972, 6.143], [6.051, 10.086, 5.961], [0.975, 5.865, 10.898], [1.111, 1.922, 9.545], [4.785, 4.361, 5.238], [5.429, 0.91, 10.477], [1.398, 4.656, 9.892], [5.919, 4.367, 11.21], [0.31, 0.51, 9.424], [9.567, 6.902, 5.594], [9.57, 3.45, 9.949], [5.542, 7.274, 12.061], [6.927, 8.207, 10.427], [9.976, 4.324, 5.563], [4.895, 9.647, 8.283], [7.15, 6.618, 8.196], [6.222, 2.207, 5.401], [8.816, 10.169, 15.78], [1.114, 7.356, 10.301], [7.487, 4.775, 5.129], [0.604, 3.731, 7.687], [3.409, 4.463, 6.121], [5.507, 8.925, 6.964], [6.265, 3.812, 5.687], [5.284, 9.215, 14.169], [6.902, 9.28, 14.519], [0.049, 7.833, 7.984], [8.876, 3.479, 12.585], [2.859, 7.511, 6.583], [2.029, 5.789, 12.099], [9.984, 9.557, 5.983], [7.963, 0.715, 12.045], [9.77, 0.587, 6.476], [8.639, 3.41, 19.614], [1.646, 8.661, 19.621], [6.889, 10.074, 20.099], [3.389, 1.015, 21.628], [10.309, 2.054, 17.663], [3.183, 0.544, 16.343], [1.537, 3.133, 17.536], [5.141, 2.162, 21.202], [1.624, 9.781, 16.088], [8.686, 5.155, 16.411], [3.395, 8.706, 21.579], [6.822, 0.732, 15.983], [1.642, 4.528, 16.146], [1.642, 5.939, 19.811], [6.892, 6.265, 21.623], [10.304, 7.322, 17.587], [6.891, 4.824, 20.098], [1.642, 3.411, 19.617], [9.505, 2.994, 15.256], [5.144, 3.408, 19.615], [3.39, 10.074, 20.102], [-0.003, 4.592, 18.004], [8.641, 8.658, 19.617], [6.748, 5.649, 16.265], [-0.107, 6.265, 21.626], [5.14, 0.687, 19.814], [6.892, 1.016, 21.624], [4.993, 1.523, 16.091], [3.355, 5.8, 16.334], [1.778, 7.063, 16.035], [8.64, 2.162, 21.199], [3.392, 3.456, 21.573], [4.985, 0.035, 13.309], [1.643, 7.41, 21.203], [1.642, 0.688, 19.813], [-0.109, 1.016, 21.626], [3.393, 6.263, 21.624], [6.792, 9.881, 17.689], [7.101, 1.857, 14.295], [3.466, 4.512, 17.981], [-0.109, 10.075, 20.102], [3.392, 4.824, 20.097], [8.715, 8.543, 17.475], [5.324, 5.66, 12.074], [5.061, 3.086, 17.522], [0.069, 5.885, 16.077], [3.454, 7.297, 17.829], [1.55, 1.811, 15.706], [8.852, 7.692, 15.404], [5.142, 7.411, 21.199], [1.641, 2.161, 21.201], [-0.11, 8.707, 21.577], [5.162, 8.338, 17.474], [3.471, 9.836, 17.945], [6.724, 4.507, 17.949], [8.641, 0.686, 19.811], [1.631, 8.406, 17.52], [5.14, 8.659, 19.614], [6.157, 1.275, 12.311], [7.032, 7.331, 17.553], [5.142, 5.936, 19.809], [3.234, 1.994, 17.752], [6.889, 8.707, 21.574], [5.01, 4.325, 15.968], [6.891, 3.458, 21.575], [5.134, 6.894, 15.964], [-0.112, 3.458, 21.572], [-0.109, 4.826, 20.099], [8.642, 7.411, 21.202], [8.642, 5.938, 19.811], [-0.165, 9.789, 18.012], [8.842, 3.4, 17.468], [7.013, 4.725, 14.435], [9.925, 5.612, 11.333], [8.124, 3.358, 14.143], [5.059, 4.5, 13.924], [0.506, 2.457, 14.313], [7.209, 2.157, 17.23], [0.059, 0.503, 16.451], [7.116, 7.831, 12.037], [-0.104, 1.143, 13.343]]}, "run_times": ["melt and quench of 2 cells with the learned potential PET-MAD, 64 runs (153 atoms): 1,910 to 5,342 s each on 4 vCPUs (AMD EPYC, Intel Xeon).", "r²SCAN relaxation, 128 runs (153 atoms): 105 to 599 s each on 16 vCPUs (AMD EPYC, Intel Xeon).", "HSE06 single point, 3 runs (153 atoms): 315 to 392 s each on 16 vCPUs (AMD EPYC)."]}